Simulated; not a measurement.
{"formula": "InMo4O6", "space_group": "P4/mbm", "property": "orbital make-up of the electronic states", "method": {"name": "r²SCAN+U (U = 2.7 eV on Mo), with Löwdin's projections of the states", "program": "our DFT code", "known_error": "In our tests on eleven compounds of Cr to Ni, VASP's U, which acts on other orbitals than our DFT code's, gave the d states 1 to 9 points more of the valence edge, in one made the lowest empty state another band's, and moved the d states' centre up by up to 0.4 eV and the anion's p down by up to 0.6 in the five where those were compared, while another choice of orbitals often changes a share by 10 to 60% of itself."}, "notes": ["Our DFT code projects the states on free atoms' orbitals, made orthogonal by Löwdin's method, and our own script averages over energy, so counts and shares are approximate.", "A shell's centre is the mean energy of the middle 80% of its filled states, over all its element's atoms, and its marks are the means around their 10% and 90% points. Its count includes its share of the bonds, so a formally empty shell has one too.", "What a shell has below the lowest energy that is counted, as in the 2s bands of N, O and F, is left out, so its count can be short.", "Energies are from the Fermi level, and states are counted down to −12 eV, or −17 for In 5s. A shell may have gaps between its marks, so its centre is a mean and needn't be a level. Weight in a distant band can pull a mark far out, and the centre too.", "The U lowers the filled states of the shell that it acts on and raises the empty ones, so these figures depend on its size.", "Densities of states are of both spins, and are converged to about 5%, except beside narrow peaks and in dips. Those at the Fermi level are averaged over about 0.1 eV, so beside a steep edge they take in its tail.", "The rest of the states lies in shells that aren't named, such as most elements' outer s, or in no orbital, as between the atoms. Most metals' empty p shells aren't projected on, so their neighbours' counts and shares take in part of that weight.", "These states are calculated without spin–orbit coupling, which would split In 5p.", "The remaining notes are on the crystal's structure and ground state.", "In r²SCAN+U, our DFT code puts Mo₂O₃, of which our lists have no measured sample, 0.2 eV per Mo below a mixture of Mo and MoO₂, with the metal at its fitted energy. VASP, whose U acts on other orbitals, puts it 0.1 eV above. So the energy of a reaction in which trivalent Mo changes its valence is unsure by a few tenths of an eV per Mo, which can bear on the energy above the hull.", "r²SCAN+U can choose the wrong magnetic order, or give one to a crystal that really has none."], "caution": "The crystal's structure or ground state is in some doubt; see the notes after the results.", "values": {"filled_shells": {"In 5s": {"electrons_per_atom": 1.2, "centre_eV": -3.82, "lower_mark_eV": -7.6, "upper_mark_eV": -0.6}, "In 5p": {"electrons_per_atom": 1.0, "centre_eV": -3.29, "lower_mark_eV": -7.0, "upper_mark_eV": -0.3}, "Mo 4d": {"electrons_per_atom": 4.2, "centre_eV": -3.9, "lower_mark_eV": -7.0, "upper_mark_eV": -1.2}, "O 2p": {"electrons_per_atom": 4.9, "centre_eV": -4.96, "lower_mark_eV": -6.9, "upper_mark_eV": -2.2}}, "states_at_the_fermi_level_per_eV_per_atom": 0.14, "mean_states_per_eV_per_atom_in_ranges_from_the_fermi_level": {"−1.5 to 0 eV": 0.34, "−0.3 to 0 eV": 0.14, "0 to 0.3 eV": 0.2, "0 to 1.5 eV": 0.23}, "shares_at_the_fermi_level_percent": {"Mo 4d": 52, "In 5p": 23, "O 2p": 14, "In 5s": 4, "the rest": 7}, "states_at_the_fermi_level_per_eV_per_atom_of_its_element": {"In 5s": 0.067, "In 5p": 0.35, "Mo 4d": 0.2, "O 2p": 0.035}}, "structure": {"cell": {"a": 9.75, "c": 3.051}, "sites": [["In", "2a", 0, 0, 0], ["Mo", "4g", 0.1036, 0.6036, 0], ["Mo", "4h", 0.3488, 0.8488, 0.5], ["O", "4h", 0.2014, 0.7014, 0.5], ["O", "8i", 0.0457, 0.2452, 0]], "relaxed_in": "r²SCAN+U (U = 2.7 eV on Mo)", "starting_structure": "a calculated one from the Open Quantum Materials Database"}, "ground_state": {"method": "r²SCAN+U", "program": "our DFT code", "energy_above_hull_meV_per_atom": 279, "magnetic_order": "antiferromagnetic"}, "notes_on_the_results": {"notes": ["Within 1.5 eV of the Fermi level the density of states, per eV and atom and averaged over about 0.1 eV, is highest (0.65) at −1.25 eV. It stays above half of that from −2.73 to −0.93 eV, which reaches beyond those 1.5 eV. Within 1.5 eV of the Fermi level it is lowest (0.092) at +0.65 eV.", "The remaining notes are on the crystal's structure and ground state.", "The lowest calculated mixture of competing phases rests on the fitted energy of Mo, with which that metal's compounds are usually off by 0.1 eV for each of its atoms, and seldom by over 0.3. Alloys and other metal-rich compounds of Mo are left out in r²SCAN+U, and one of them might lower the mixture.", "In its magnetic order, a distortion strains the crystal by up to 0.6% and shifts atoms by up to 0.07 Å, which is averaged out in the structure that is given.", "The electrons with a U may settle in several states, and this is the lowest that a search found in this cell.", "A U works against bonds between atoms of Mo or W, and favours moments in their place. In this crystal, atoms of Mo or W have moments, and their polyhedra share edges or faces. Not all such neighbours really bond. But if these do, their moments, their couplings and the gap may be false, and a form with shorter bonds may be more stable. An oxide may also seem much more stable than it is: of 36 with such moments, the U lowered the energy above the hull in 28, and by over 100 meV per atom in 11.", "The crystal comes out as a metal with its U, which suits insulators: a U favours moments, and an order of charges or orbitals that would open a gap can be missed."]}, "run_times": {"this_property": ["Our DFT code, r²SCAN+U single point with density of states (44 atoms, 112 k-points, 588-point k-mesh for the density of states, spin-polarised): 21 min on 16 vCPUs (AMD EPYC)."]}}